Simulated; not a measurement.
{"formula": "Ta12W", "space_group": "R-3m", "property": "electric field gradients and quadrupole couplings", "method": {"name": "r²SCAN", "program": "dft", "known_error": "In our tests on 74 crystals, 83 quadrupole couplings of various elements lay typically 10% from the measured ones, and within 25% four times in five, though small ones can be far off."}, "notes": ["The gradients are for atoms at rest. Vzz is the tensor's principal value of largest size. A coupling is the size of eQVzz/h, for the isotope's tabulated quadrupole moment Q (Stone, IAEA, INDC(NDS)-0833, 2021). A site's number counts its element's sites in the structure's order.", "Spin–orbit coupling is left out, which can move the gradients at and beside Ta and W. In our tests it moved some heavy elements' by next to nothing, and Bi's in Bi₂Se₃ by over half.", "We haven't compared a gradient at W with measurement, so the known error doesn't cover it."], "caution": "Some of these results are doubtful; see the notes after them.", "values": {"sites": {"Ta1": {"Vzz_1e21_V_per_m2": -11.0, "asymmetry": 0.0, "Vzz_axis": "along c", "isotope": "181Ta", "quadrupole_coupling_size_MHz": 842, "highest_NQR_line_MHz": 180}, "Ta2": {"Vzz_1e21_V_per_m2": -2.44, "asymmetry": 0.0, "Vzz_axis": "along c (towards a neighbouring Ta)", "isotope": "181Ta", "quadrupole_coupling_size_MHz": 187, "highest_NQR_line_MHz": 40.1}, "Ta3": {"Vzz_1e21_V_per_m2": 35.4, "asymmetry": 0.0, "Vzz_axis": "along c (towards a neighbouring Ta)", "isotope": "181Ta", "quadrupole_coupling_size_MHz": 2710, "highest_NQR_line_MHz": 581}, "Ta4": {"Vzz_1e21_V_per_m2": 10.4, "asymmetry": 0.21, "Vzz_axis": "at 49° to its shortest bond (to W)", "isotope": "181Ta", "quadrupole_coupling_size_MHz": 797, "highest_NQR_line_MHz": 170}, "W": {"Vzz_1e21_V_per_m2": 17.3, "asymmetry": 0.0}}}, "structure": {"cell": {"a": 5.421, "c": 28.303}, "sites": [["Ta", "6c", 0, 0, 0.1677], ["Ta", "6c", 0, 0, 0.3522], ["Ta", "6c", 0, 0, 0.455], ["Ta", "18h", 0.1655, 0.8345, 0.7427], ["W", "3a", 0, 0, 0]], "relaxed_in": "r²SCAN", "starting_structure": "a calculated one from the Open Quantum Materials Database"}, "ground_state": {"method": "r²SCAN", "program": "dft", "energy_above_hull_meV_per_atom": 100, "magnetic_order": "none"}, "notes_on_the_results": {"notes": ["By Löwdin's projections, Ta1's d orbitals hold 3.95 electrons, and dxy + dx²−y² − (dxz + dyz)/2 − dz² is −0.03, with z along the axis of Vzz; Ta3's d orbitals hold 4.05 electrons, and dxy + dx²−y² − (dxz + dyz)/2 − dz² is −0.25, with z along the axis of Vzz; Ta4's d orbitals hold 4.19 electrons, and dxy + dx²−y² − (dxz + dyz)/2 − dz² is −0.16, with z along the axis of Vzz. These counts move charge from anions to cations, so they compare only between sites with like neighbours, and to about 0.03 electron. A positive imbalance makes Vzz more positive, but uneven p orbitals, which aren't counted, often outweigh it.", "At W, a coarser mesh of k-points may change the gradient by up to a quarter, or by 0.04 × 10²¹ V/m² where it is small."]}, "run_times": {"this_property": ["r²SCAN single point with electric field gradients (13 atoms, 864 k-points): 11 s on 16 vCPUs (Intel Xeon).", "r²SCAN single point with electric field gradients (13 atoms, 400 k-points): 30 s on 4 vCPUs (Intel Xeon).", "r²SCAN single point (13 atoms, 400 k-points): 43 s on 4 vCPUs (Intel Xeon).", "Together these used 7.8 vCPU-minutes."]}}